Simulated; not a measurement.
{"material": "amorphous SiO₂/largely crystalline HfO₂ with an oxide layer of 50% Mo and 50% Pr", "family": "dipole layers between amorphous silica and largely crystalline hafnia", "design": {"dopant": "Pr", "codopant": "Mo", "share": 50}, "added_cations_1e14_per_cm2": {"Mo": 3.63, "Pr": 3.63}, "method": "Learned potentials made this structure. NEP89 quenched the two films, and PET-MAD relaxed them, and then, with every mass set to 25 u, melted the middle of the stack at 5000 K, held it at 3200 K for 4.5 ps, cooled it to 1400 K in 9 ps and then to 100 K, and relaxed it. r²SCAN in our DFT code at 500 eV (PAW, Γ point, dipole correction) then relaxed it for up to 12 steps, towards 0.12 eV/Å. Atoms tagged 0 stayed where the potentials put them, and those tagged 2 moved as one body. The undoped stacks' and crystalline oxides' values were calculated beforehand in our DFT code, with the same PAW files. A threshold shift is the vacuum step of a blank, which is the same stack with a layer of HfO₂, less this stack's. The learned potential is poor for open 4f shells, so it melted La in place of Pr, and only the DFT relaxation tells the two apart. There Pr is trivalent, with its 4f electrons held in the core, so their levels are left out of the gap.", "check_against_measurements": "This method missed its check: for six elements, differences between mean shifts were 0.32 V off, where 0.25 was allowed and predicting no change gives 0.44. That supports a large change's direction, and not its size. The other quantities are unchecked. No measured shift was compared for Mo. No measured shift was compared for Pr.", "limits": "There is no silicon channel, gate metal or fixed charge, and the layer was put at the interface by hand. The potentials have no explicit long-range electrostatics. PET-MAD's energies favour large dipoles more than r²SCAN's do, so it probably exaggerates differences between layers. The slab's free faces can set its gap. The melt's height is fixed by an assumed volume for each oxide, which the added thickness mostly repeats.", "note": "This is one small glass. Its step scatters from glass to glass by 0.6 to 1.2 V, depending on the layer, so only the mean of many is a prediction. A state's shares are as our DFT code divides it among the atoms, and another division would give other shares.", "caution": "Some of these results are doubtful; see the notes after them.", "zero_of_the_shifts": "The blank only adds HfO₂ to HfO₂, which should shift nothing, yet its vacuum step lies 0.26 ± 0.05 V from that of the stack with no layer, for an unknown cause. So the zero of these shifts is unsure by about that much, and those from the blank were mostly more negative than the measured ones.", "threshold_shift_of_all_cells_V": {"mean": -0.447, "standard_error": 0.077, "cells": 127, "mean_from_the_stack_with_no_layer": -0.185}, "r2SCAN": {"vacuum_step_hafnia_less_silica_eV": -0.914, "slab_gap_eV": 2.576, "highest_filled_state_shares": {"O": 0.95, "Si": 0.0, "Hf": 0.04, "Pr": 0.0, "Mo": 0.0}, "lowest_empty_state_shares": {"O": 0.37, "Si": 0.0, "Hf": 0.04, "Pr": 0.01, "Mo": 0.58}, "threshold_shift_V": -0.611, "largest_force_left_eV_per_angstrom": 0.069, "dopants": {"Mo": {"effective_coordination_number": 4.34, "oxygen_bond_angstrom": 1.808, "share_of_its_oxygens_on_Si": 0.17, "share_of_its_oxygens_on_Hf": 0.44}, "Pr": {"effective_coordination_number": 5.54, "oxygen_bond_angstrom": 2.402, "share_of_its_oxygens_on_Si": 0.23, "share_of_its_oxygens_on_Hf": 0.59}}, "Si_O_Si_bridges": 42, "oxygens_on_one_Si": 12, "O_O_bonds": 0}, "structure_from_the_learned_potentials": {"cell_angstrom": [10.5, 10.5, 30.0], "elements": "O Si Si O O O Si O O O O Si O Si Si O Si Si O O O Si Si O O O O O O O O O Si O O O Si Si O O O Si O O O O Si O Si O Si O O O O Si O O Si Si O O Si Si O O Si O Si O O O Hf O O Hf O O Hf O O O Hf Hf Hf O O Hf O O Hf O O Hf O O O Hf O O O O O O Hf Hf O O O O O O O O O O O Hf Hf O O O O O O Hf Hf O O Hf O O Hf Hf Hf O O O O Hf O Hf Hf Hf O O O O O O O O O Pr Mo O O Mo O O Pr O O O Pr Mo O Mo O Pr", "tags": "11011110011110101111101110110111100101000000001100000110011111001001000012212211222112212211122211111112211121121222122111212212221122222111122111111111111111111111111111", "positions_angstrom": [[1.446, 2.462, 9.62], [1.854, 8.241, 9.368], [0.545, 3.571, 8.768], [0.631, 2.601, 12.386], [10.234, 3.948, 10.169], [7.12, 2.597, 12.22], [7.351, 1.298, 13.162], [4.433, 6.752, 5.181], [5.133, 9.379, 5.677], [7.411, 0.791, 9.441], [4.862, 5.533, 9.397], [9.518, 7.809, 10.549], [4.478, 9.3, 12.073], [8.955, 9.348, 6.818], [6.102, 9.17, 11.722], [5.259, 4.156, 5.237], [8.435, 5.108, 15.053], [7.741, 6.677, 12.693], [9.801, 1.222, 10.416], [6.557, 7.826, 12.513], [9.081, 7.251, 11.995], [8.358, 6.497, 8.071], [3.581, 10.368, 11.08], [7.148, 5.286, 12.177], [0.735, 8.22, 16.78], [4.256, 7.725, 7.619], [8.938, 6.673, 9.549], [0.604, 7.967, 10.357], [6.817, 6.023, 7.995], [3.983, 1.606, 14.738], [5.314, 5.438, 17.969], [2.0, 6.32, 19.02], [5.939, 0.12, 9.364], [9.848, 2.943, 7.794], [9.446, 10.3, 8.032], [6.801, 10.449, 12.402], [4.066, 5.213, 5.615], [1.651, 3.749, 16.644], [5.896, 3.523, 7.648], [5.955, 1.586, 5.722], [10.474, 4.151, 5.504], [6.244, 3.152, 6.102], [1.408, 8.662, 7.855], [2.59, 8.597, 5.614], [10.284, 9.016, 5.892], [8.441, 7.936, 7.392], [6.413, 3.937, 11.605], [8.873, 9.278, 10.357], [6.064, 0.06, 6.336], [7.864, 3.404, 5.915], [1.165, 8.214, 6.322], [2.559, 4.74, 5.168], [1.379, 4.453, 7.671], [4.861, 3.876, 12.006], [4.726, 0.724, 10.258], [1.242, 4.994, 6.119], [0.971, 6.608, 6.15], [2.591, 6.784, 9.283], [0.249, 2.481, 10.82], [8.923, 0.186, 9.54], [6.156, 9.138, 10.096], [6.788, 4.008, 10.0], [9.262, 3.897, 6.579], [3.867, 6.323, 8.408], [2.75, 9.408, 10.055], [5.434, 0.229, 7.835], [4.122, 8.143, 6.02], [9.148, 5.462, 16.426], [6.134, 4.733, 8.709], [9.126, 5.378, 7.221], [7.634, 10.082, 6.178], [3.843, 5.244, 7.214], [5.282, 10.061, 20.724], [5.53, 7.72, 23.016], [5.529, 10.443, 22.822], [1.802, 5.271, 20.636], [9.03, 7.72, 23.014], [7.282, 5.234, 24.777], [9.17, 7.56, 20.624], [3.707, 6.241, 20.977], [9.032, 10.443, 22.823], [0.279, 2.793, 24.827], [9.03, 3.941, 24.404], [9.316, 4.922, 18.307], [10.205, 2.346, 14.344], [3.779, 5.234, 24.777], [9.028, 2.469, 23.014], [3.478, 7.633, 19.349], [3.779, 8.042, 24.829], [7.28, 2.792, 24.832], [9.085, 0.23, 20.692], [0.043, 9.235, 20.734], [2.966, 3.374, 17.466], [9.031, 9.19, 24.406], [0.28, 8.042, 24.829], [0.281, 10.484, 24.78], [7.659, 4.053, 18.831], [0.549, 2.525, 19.524], [8.627, 9.529, 15.966], [0.471, 0.718, 15.747], [7.461, 6.667, 21.228], [3.545, 8.942, 20.985], [0.336, 3.328, 17.588], [0.279, 5.234, 24.777], [2.031, 3.94, 24.404], [1.826, 10.312, 17.162], [3.56, 7.319, 17.137], [4.135, 4.985, 15.308], [7.28, 10.483, 24.779], [6.922, 4.531, 15.509], [1.967, 1.092, 19.031], [9.032, 5.194, 22.82], [3.736, 0.967, 21.036], [2.031, 10.443, 22.822], [5.531, 5.194, 22.821], [5.531, 2.469, 23.017], [8.005, 9.184, 20.013], [5.531, 3.94, 24.404], [7.28, 6.605, 23.304], [0.44, 1.232, 21.176], [7.137, 1.018, 21.065], [0.331, 6.599, 21.253], [2.031, 2.468, 23.014], [9.048, 1.972, 19.624], [3.78, 2.793, 24.83], [3.78, 1.354, 23.305], [3.781, 2.158, 18.919], [7.281, 8.042, 24.831], [2.029, 5.194, 22.821], [2.03, 9.19, 24.405], [1.495, 3.2, 15.113], [2.276, 9.159, 18.833], [0.279, 6.604, 23.303], [5.531, 9.19, 24.406], [0.279, 1.354, 23.304], [2.03, 7.72, 23.013], [3.78, 10.484, 24.78], [10.325, 0.124, 18.135], [8.905, 6.802, 18.822], [1.936, 10.187, 20.656], [10.482, 4.41, 19.94], [7.279, 1.354, 23.306], [3.78, 6.605, 23.303], [6.996, 2.082, 19.117], [7.741, 0.561, 17.859], [5.432, 8.293, 19.371], [5.595, 9.938, 16.086], [5.351, 3.098, 19.829], [8.121, 6.486, 14.245], [2.748, 9.363, 15.698], [5.926, 7.158, 15.832], [2.358, 7.063, 14.572], [5.741, 2.399, 17.179], [3.105, 2.895, 12.991], [1.982, 7.105, 16.291], [5.407, 0.619, 19.081], [8.92, 1.128, 13.433], [5.188, 1.199, 15.955], [8.865, 2.099, 15.984], [2.38, 3.387, 20.108], [5.884, 5.261, 20.357], [2.809, 0.851, 12.038], [6.525, 1.426, 14.586], [3.622, 0.873, 17.17], [7.073, 8.712, 17.783], [9.258, 0.485, 16.679], [1.426, 5.389, 16.546], [5.506, 5.468, 16.219], [9.242, 4.054, 14.167], [4.303, 8.542, 14.52]]}, "structure_after_r2SCAN": {"cell_angstrom": [10.5, 10.5, 30.0], "elements": "O Si Si O O O Si O O O O Si O Si Si O Si Si O O O Si Si O O O O O O O O O Si O O O Si Si O O O Si O O O O Si O Si O Si O O O O Si O O Si Si O O Si Si O O Si O Si O O O Hf O O Hf O O Hf O O O Hf Hf Hf O O Hf O O Hf O O Hf O O O Hf O O O O O O Hf Hf O O O O O O O O O O O Hf Hf O O O O O O Hf Hf O O Hf O O Hf Hf Hf O O O O Hf O Hf Hf Hf O O O O O O O O O Pr Mo O O Mo O O Pr O O O Pr Mo O Mo O Pr", "tags": "11011110011110101111101110110111100101000000001100000110011111001001000012212211222112212211122211111112211121121222122111212212221122222111122111111111111111111111111111", "positions_angstrom": [[1.446, 2.435, 9.568], [1.865, 8.235, 9.357], [0.545, 3.571, 8.768], [0.695, 2.569, 12.318], [10.253, 3.938, 10.169], [7.129, 2.565, 12.171], [7.402, 1.241, 13.06], [4.433, 6.752, 5.181], [5.133, 9.379, 5.677], [7.411, 0.786, 9.431], [4.865, 5.537, 9.397], [9.535, 7.816, 10.529], [4.502, 9.288, 12.036], [8.955, 9.348, 6.818], [6.119, 9.14, 11.652], [5.259, 4.156, 5.237], [8.453, 5.003, 14.879], [7.747, 6.652, 12.629], [9.806, 1.21, 10.391], [6.539, 7.79, 12.461], [9.082, 7.257, 11.964], [8.358, 6.497, 8.071], [3.588, 10.358, 11.05], [7.15, 5.266, 12.119], [0.652, 8.13, 16.406], [4.256, 7.725, 7.619], [8.973, 6.669, 9.532], [0.618, 7.994, 10.354], [6.817, 6.023, 7.995], [4.098, 1.438, 14.458], [5.201, 5.337, 17.729], [1.988, 6.198, 18.68], [5.946, 0.108, 9.352], [9.848, 2.943, 7.794], [9.446, 10.3, 8.032], [6.849, 10.413, 12.275], [4.066, 5.213, 5.615], [1.713, 3.727, 16.403], [5.896, 3.523, 7.648], [5.955, 1.586, 5.722], [10.474, 4.151, 5.504], [6.244, 3.152, 6.102], [1.408, 8.662, 7.855], [2.59, 8.597, 5.614], [10.284, 9.016, 5.892], [8.441, 7.936, 7.392], [6.424, 3.903, 11.561], [8.86, 9.268, 10.334], [6.064, 0.06, 6.336], [7.864, 3.404, 5.915], [1.165, 8.214, 6.322], [2.559, 4.74, 5.168], [1.379, 4.453, 7.671], [4.875, 3.858, 11.93], [4.749, 0.713, 10.257], [1.242, 4.994, 6.119], [0.971, 6.608, 6.15], [2.582, 6.768, 9.275], [0.272, 2.451, 10.777], [8.919, 0.18, 9.531], [6.149, 9.1, 10.026], [6.814, 3.989, 9.965], [9.262, 3.897, 6.579], [3.867, 6.323, 8.408], [2.8, 9.38, 10.016], [5.434, 0.229, 7.835], [4.122, 8.143, 6.02], [9.217, 5.331, 16.223], [6.134, 4.733, 8.709], [9.126, 5.378, 7.221], [7.634, 10.082, 6.178], [3.843, 5.244, 7.214], [5.278, 9.93, 20.375], [5.527, 7.609, 22.664], [5.526, 10.332, 22.471], [1.801, 5.176, 20.307], [9.027, 7.609, 22.663], [7.279, 5.123, 24.426], [9.155, 7.479, 20.316], [3.709, 6.142, 20.624], [9.029, 10.332, 22.471], [0.276, 2.682, 24.476], [9.027, 3.83, 24.052], [9.304, 4.823, 18.1], [10.233, 2.28, 14.211], [3.776, 5.123, 24.426], [9.025, 2.358, 22.663], [3.469, 7.515, 18.966], [3.776, 7.931, 24.478], [7.276, 2.681, 24.481], [9.075, 0.139, 20.316], [0.028, 9.143, 20.426], [3.031, 3.326, 17.205], [9.028, 9.079, 24.054], [0.278, 7.931, 24.477], [0.278, 10.374, 24.428], [7.611, 4.003, 18.573], [0.557, 2.434, 19.23], [8.587, 9.44, 15.634], [0.445, 0.627, 15.515], [7.455, 6.566, 20.889], [3.538, 8.828, 20.618], [0.398, 3.31, 17.329], [0.276, 5.124, 24.426], [2.028, 3.829, 24.052], [1.772, 10.191, 16.862], [3.541, 7.216, 16.769], [4.17, 4.82, 14.97], [7.277, 10.372, 24.428], [6.952, 4.41, 15.336], [1.937, 0.98, 18.695], [9.029, 5.083, 22.468], [3.719, 0.854, 20.695], [2.028, 10.332, 22.471], [5.528, 5.083, 22.47], [5.528, 2.358, 22.665], [7.98, 9.082, 19.685], [5.528, 3.83, 24.053], [7.276, 6.494, 22.952], [0.421, 1.129, 20.835], [7.146, 0.926, 20.716], [0.324, 6.507, 20.9], [2.028, 2.358, 22.663], [9.048, 1.884, 19.229], [3.777, 2.682, 24.478], [3.777, 1.243, 22.954], [3.777, 2.055, 18.656], [7.278, 7.931, 24.48], [2.026, 5.083, 22.469], [2.027, 9.079, 24.053], [1.57, 3.098, 14.901], [2.225, 9.025, 18.51], [0.276, 6.493, 22.951], [5.528, 9.08, 24.054], [0.276, 1.243, 22.953], [2.027, 7.61, 22.661], [3.777, 10.373, 24.429], [10.244, -0.082, 17.867], [8.87, 6.722, 18.51], [1.922, 10.063, 20.323], [10.46, 4.286, 19.707], [7.276, 1.244, 22.954], [3.776, 6.494, 22.952], [6.972, 2.011, 18.791], [7.675, 0.409, 17.566], [5.427, 8.169, 19.008], [5.575, 9.755, 15.863], [5.345, 2.983, 19.57], [8.148, 6.432, 14.166], [2.711, 9.215, 15.454], [5.945, 6.975, 15.616], [2.363, 7.014, 14.176], [5.734, 2.33, 16.932], [3.109, 2.881, 12.934], [1.956, 7.089, 15.891], [5.38, 0.519, 18.764], [8.98, 1.065, 13.268], [5.194, 1.042, 15.766], [8.894, 2.056, 15.839], [2.378, 3.279, 19.809], [5.85, 5.164, 20.05], [2.765, 0.828, 11.96], [6.63, 1.283, 14.502], [3.603, 0.762, 16.871], [7.127, 8.531, 17.465], [9.2, 0.369, 16.422], [1.5, 5.342, 16.177], [5.479, 5.292, 15.987], [9.252, 3.976, 13.962], [4.382, 8.354, 14.327]]}, "notes_on_the_results": {"known_limit": "Where our DFT code holds a lanthanide's 4f shell in the core, it uses pslibrary's PAW files with an added f projector. That projector was set by agreement with VASP, so a repeat in VASP isn't wholly independent. "}, "run_times": ["melt and quench of 2 cells with the learned potential PET-MAD, 64 runs (170 atoms): 4,188 to 8,327 s each on 4 vCPUs (AMD EPYC).", "r²SCAN relaxation in our DFT code, 128 runs (170 atoms): 178 to 1,289 s each on 16 vCPUs (AMD EPYC, Intel Xeon).", "HSE06 single point in our DFT code, 4 runs (170 atoms): 519 to 1,327 s each on 16 vCPUs (AMD EPYC, Intel Xeon)."]}